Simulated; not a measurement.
{"formula": "MnRu4Al3", "space_group": "Pmmm", "property": "electric field gradients and quadrupole couplings", "method": {"name": "r²SCAN", "program": "dft", "known_error": "In our tests on 74 crystals, none a known magnet or with a U, 83 quadrupole couplings lay typically 10% from the measured ones, but small ones can be far off, and in four salts with nearly degenerate d orbitals Fe's Mössbauer splittings were mostly 1.6 to 3 times too large."}, "notes": ["The gradients are for atoms at rest. Vzz is the tensor's principal value of largest size. A coupling is the size of eQVzz/h, for the isotope's tabulated quadrupole moment Q (Stone, IAEA, INDC(NDS)-0833, 2021). A site's number counts its element's sites in the structure's order.", "The gradients are those of the magnetic state, whose order, uneven filling of the orbitals or slight distortion can give a site a gradient or an asymmetry that the structure's symmetry forbids. Where it makes a site's atoms differ, the largest is given. An NQR line leaves out the hyperfine field of that order, which would split it.", "The remaining notes are on the crystal's structure and ground state.", "r²SCAN can give a metal moments that are too large, or that the real one lacks, and can choose the wrong order."], "caution": "Some of these results are doubtful; see the notes after them.", "values": {"sites": {"Mn": {"Vzz_1e21_V_per_m2": 0.43, "asymmetry": 0.94, "isotope": "55Mn", "quadrupole_coupling_size_MHz": 3.43, "highest_NQR_line_MHz": 0.915}, "Ru1": {"Vzz_1e21_V_per_m2": -2.99, "asymmetry": 0.75, "isotope": "101Ru", "quadrupole_coupling_size_MHz": 33.3, "highest_NQR_line_MHz": 9.18}, "Ru2": {"Vzz_1e21_V_per_m2": 1.06, "asymmetry": 0.78, "isotope": "101Ru", "quadrupole_coupling_size_MHz": 11.8, "highest_NQR_line_MHz": 3.24}, "Ru3": {"Vzz_1e21_V_per_m2": -2.58, "asymmetry": 0.13, "isotope": "101Ru", "quadrupole_coupling_size_MHz": 28.8, "highest_NQR_line_MHz": 8.6}, "Al1": {"Vzz_1e21_V_per_m2": -0.32, "asymmetry": 0.81, "Vzz_axis": "along b", "isotope": "27Al", "quadrupole_coupling_size_MHz": 1.12, "highest_NQR_line_MHz": 0.305}, "Al2": {"Vzz_1e21_V_per_m2": 0.16, "asymmetry": 0.41, "Vzz_axis": "along a", "isotope": "27Al", "quadrupole_coupling_size_MHz": 0.567, "highest_NQR_line_MHz": 0.165}}}, "structure": {"cell": {"a": 2.987, "b": 4.219, "c": 8.427}, "sites": [["Mn", "1a", 0, 0, 0], ["Ru", "1f", 0.5, 0.5, 0], ["Ru", "1h", 0.5, 0.5, 0.5], ["Ru", "2s", 0.5, 0, 0.2463], ["Al", "1c", 0, 0, 0.5], ["Al", "2r", 0, 0.5, 0.25]], "relaxed_in": "r²SCAN", "starting_structure": "a calculated one from the Alexandria database"}, "ground_state": {"method": "r²SCAN", "program": "dft", "energy_above_hull_meV_per_atom": 24, "magnetic_order": "ferromagnetic"}, "notes_on_the_results": {"notes": ["By Löwdin's projections, Al1's p orbital along the axis of Vzz holds 0.72 electrons, and the two across it 0.72 each on average; Al2's p orbital along the axis of Vzz holds 0.72 electrons, and the two across it 0.76 each on average. These counts move charge from anions to cations, so they compare only between sites with like neighbours, and to about 0.03 electron. In our tests an imbalance of under 0.2 electron followed the gradient poorly.", "At Mn, Ru1, Ru2 and Ru3, a coarser mesh of k-points may change the gradient by up to a quarter, or by 0.04 × 10²¹ V/m² where it is small.", "Where the asymmetry is near 1, Vzz's sign and axis say little.", "The remaining notes are on the crystal's structure and ground state.", "The crystal lies 24 meV per atom above another structure of this formula, one built by analogy with a form of MoRu₄Al₃, in space group P4/mmm."]}, "run_times": {"this_property": ["r²SCAN single point with electric field gradients, 2 runs (8 atoms, spin-polarised): 26 s (1,760 k-points) and 70 s (3,640 k-points) on 16 vCPUs (AMD EPYC).", "r²SCAN single point (8 atoms, 864 k-points, spin-polarised): 23 s on 16 vCPUs (AMD EPYC).", "Together these used 32 vCPU-minutes."]}}